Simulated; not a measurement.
{"formula": "Eu", "space_group": "Cmme", "property": "the elastic constants, and the bulk, shear and Young's moduli, in a hybrid", "method": {"name": "small strains in a hybrid, starting from the crystal as relaxed in PBE0", "program": "dft", "run_in": "PBE0", "by_quantity": ["elastic constant C₁₁, elastic constant C₁₂, elastic constant C₁₃, elastic constant C₃₃, elastic constant C₄₄, elastic constant C₆₆: PBE0; in the listed cell's axes, as a mean over any domains of the calculated Cmme structure"], "in_general": "The crystal is strained slightly along each independent direction, in the hybrid that relaxed it and its own magnetic order. Each cell's atoms are relaxed on a coarse k-mesh, and r²SCAN's change of stress on a fine one corrects for that, except in a magnetic or correlated insulator, or where a strain nearly closes r²SCAN's gap. The moduli are Hill's means at 0 K. The DFT code relaxes the crystal and each strained cell's atoms, and gives the stresses. Our own scripts combine them and fit the constants.", "caveats": ["The DFT code strained the relaxed crystal in PBE0. Its largest moment is 7.27 μB. Its stresses are corrected for a coarse k-mesh by runs of r²SCAN."]}, "caution": "Some of these results are doubtful; see the notes after them.", "values": {"bulk_modulus_in_GPa": 13, "shear_modulus_in_GPa": 10, "Young's_modulus_in_GPa": 25}, "structure": {"cell": {"a": 4.846, "b": 6.442, "c": 6.337}, "sites": [["Eu", "4g", 0, 0.25, 0.2392]], "relaxed_in": "PBE0", "starting_structure": "a measured one from the Crystallography Open Database"}, "notes_on_the_results": {"notes": ["The DFT code strained the relaxed crystal in PBE0. Its largest moment is 7.27 μB. Its stresses are corrected for a coarse k-mesh by runs of r²SCAN. r²SCAN has next to no gap there, so that correction is rough. With unscreened exchange a metal's shear constants may be further off.", "Elastic constants in GPa (atoms relaxed under strains of about 2%, x along a and y in the plane of a and b): C₁₁ = 17.9, C₁₂ = 9.5, C₁₃ = 9.8, C₂₂ = 29.7, C₂₃ = 1.2, C₃₃ = 27.9, C₄₄ = 6.1, C₅₅ = 17.2, C₆₆ = 18.5.", "A polycrystal, by Hill's mean: bulk modulus 12.9 GPa, shear modulus 10.4 GPa, Young's modulus 24.6 GPa, Poisson's ratio 0.18. The crystal is so anisotropic that the mean is only a rough guide, since Reuss's and Voigt's bounds put the shear modulus between 8.8 and 12.0 GPa.", "With 243 k-points on the coarse mesh in place of 128, the bulk and shear moduli are 12.9 and 10.4 GPa, and single strains' stiffnesses move by up to 9%.", "Held at the hybrid's lattice and not its own, and with its atoms relaxed, r²SCAN gives a bulk modulus of 9.1 GPa and a shear modulus of 7.9 GPa."], "on_the_method": {"caveats": ["r²SCAN has next to no gap there, so that correction is rough. With unscreened exchange a metal's shear constants may be further off.", "With 243 k-points on the coarse mesh in place of 128, the bulk and shear moduli are 12.9 and 10.4 GPa, and single strains' stiffnesses move by up to 9%."]}}, "run_times": {"this_calculation": ["r²SCAN relaxation in a fixed cell for the elastic constants, 7 runs (4 atoms, 1,944 k-points, spin-polarised): from 2.7 min to 8.7 min (both of those: 3 steps) on 16 vCPUs, summing to 41 min.", "PBE0 relaxation in a fixed cell for the elastic constants, 7 runs (4 atoms, 128 k-points, spin-polarised, 4 steps): 8.1 to 20 min each on 16 vCPUs, summing to 90 min.", "r²SCAN single point for the elastic constants, 13 runs (4 atoms, spin-polarised): from 36 s (128 k-points) to 91 s (243 k-points) on 4 vCPUs, summing to 13 min.", "r²SCAN single point for the elastic constants, 7 runs (4 atoms, 1,944 k-points, spin-polarised): 51 s to 2.1 min each on 16 vCPUs, summing to 10 min.", "PBE0 single point for the elastic constants, 6 runs (4 atoms, 243 k-points, spin-polarised): 3.1 to 8.0 min each on 32 vCPUs, summing to 30 min.", "Together these used 54 vCPU-hours."]}}